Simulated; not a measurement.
{"formula": "GeSi", "crystal": "ordered SiGe", "space_group": "F-43m", "property": "how much a point defect lowers the lattice thermal conductivity", "of": {"defect": "Fe on Ge's site", "site": "4a (0, 0, 0)", "charge": 0, "unpaired_electrons": 0, "guest's_distance_from_that_site_in_r²SCAN_Å": 0.0, "masses_amu": {"Fe": 55.8, "Ge": 72.6}, "1e20_per_cm3_as_percent_of_the_atoms": 0.21}, "series": ["Defects on Ge's site in ordered SiGe, at a charge of 0, as scatterers of heat", "Fe on Ge's site in ordered SiGe, at each charge, as a scatterer of heat", "Fe on Ge's site in different crystals, at a charge of 0, as a scatterer of heat"], "method": {"programs": "VASP 6.6.1 for the forces, phono3py 4.13 for three-phonon scattering and the Boltzmann equation, FourPhonon 1.3 for four-phonon scattering, and our own scripts for the sum over the three lowest branches, isotope scattering (by Tamura's formula), relaxations, force constants and T-matrix", "steps": ["The defect's spin and starting structure were taken from a separate search of ours in VASP, among several structures. By that search's energies in r²SCAN, set against HSE06's band edges, this is its stable charge for Fermi levels from 0 to 0.58 eV above the valence-band top, in a gap of 1.09 eV.", "It was relaxed in r²SCAN in supercells of 64 and 216 sites, and from r²SCAN's structure in HSE06 and in PBEsol in 64, each at that method's own lattice constants. Since one k-point can distort a defect in the small supercell, r²SCAN relaxed it there with 4 symmetric ones, and the force that one alone then leaves was taken out of the other two methods' relaxations. Its distances and stretching constants are given for the large supercell in r²SCAN, and for the small one in the other two.", "In each of those, force constants were calculated for the guest and its first neighbours, and for any far-moved or spin-bearing atoms and their neighbours, by moves of ±0.02 Å, with symmetry used for equivalent atoms. In r²SCAN's small supercell that was done for the nearest 17 atoms, out to about the second neighbours, and every method takes the outer ones' part from there. HSE06 and PBEsol take the change from the small supercell to the large one from r²SCAN. Further out, to about 11 Å, the change in the force constants comes from the defect's strain and the pure crystal's third-order constants.", "Each phonon's rate of scattering is the T-matrix's, which holds to all orders for one defect in an endless crystal (after Mingo and others, 2010). It's averaged over the defect's orientations, multiplied by the concentration, and added to the phonon's other rates. A rate that is given for a frequency is a weighted mean over the phonons within about 12% of it, each scaled to it as the fourth power (or within about 20% and as the square, for the pure crystal's). So near a sharp resonance it can be far from the rate at that very frequency. Mass and bonds interfere, so their separate parts don't add up to the whole. A resonance here is a frequency at which one scattering channel's phase shift rises through an odd multiple of π/2, where that channel scatters as strongly as it can. It may be sharp or very broad, and is counted only if the shift goes on by at least 0.1π before it falls back. The shifts are found with the crystal's spectrum smoothed over about 0.2% of its highest frequency, so a resonance that needs a sharper feature of that spectrum, such as a flat band's edge, isn't counted. In 200 tests on coarser grids of frequencies and wavevectors, 96% gave the same result within 3%. In the others the lowest resonance moved by up to 60%, or was found on only one grid.", "The pure crystal was relaxed in each method, at 0 K and with no thermal expansion. HSE06's was relaxed in r²SCAN with the hybrid's change in the forces and stress added, as found in a supercell of 64 atoms.", "Its harmonic force constants come from moving each atom by ±0.02 Å, in r²SCAN in a supercell of 216 atoms. HSE06's and PBEsol's are those, plus the method's own difference from r²SCAN in 64 atoms. Each supercell has one k-point, away from Γ, and a cutoff of 420 eV. The host's Ge has its d shell in the PAW core. The dipoles' long-range part has VASP's Born charges in PBEsol, and the electronic permittivity in r²SCAN from our DFT code.", "Its third- and fourth-order constants were fitted to the forces in small, randomly shaken supercells, in r²SCAN and in PBEsol. HSE06 has no fit of its own. It takes r²SCAN's, with the third order multiplied by 1.01, the ratio of the two methods' cubic forces in one shaken supercell.", "The conductivity is the lattice's alone, with three-phonon, four-phonon and natural isotope scattering, and is a mean over directions unless one is named. Relaxation times were summed over a mesh of 29,791 wavevectors, except in the three lowest branches, which our own script summed over 6,000 distinct ones that crowd towards Γ. There the three- and four-phonon rates are interpolated, with the three-phonon ones near Γ calculated on meshes two and four times as fine. For longer waves than were calculated, both are taken to fall as the square of the frequency. What the full solution of the Boltzmann equation adds to the relaxation times' result was taken from a mesh of 9,261 wavevectors, and the tunnelling between branches was added."], "known_error": "This method missed our pass mark against measurements at 300 K. For 11 impurities that give few free carriers, r²SCAN's added thermal resistivity is typically off by a factor of 1.6, either way, where the mark was 1.5. The worst three are off by 2.5 to 3, and the conductivity itself typically by 22%. Of 21 pairs of their samples that differ clearly, 15 are in the right order. A twelfth impurity gave no result. The change in the force constants is cut off beyond the nearest atoms, in every method alike. Against r²SCAN's own forces for a frozen sound wave, on ten dopants, that put the bonds' part of the scattering off by about 10% in the middle of the acoustic band, and by a typical factor of 1.5 (2.7 at worst) at the lowest frequencies tested, either way. Against published calculations of 12 defects, r²SCAN's added resistivity is within 40% for nine. For three shallow dopants it's about two to four times smaller than theirs, which we haven't explained."}, "results": {"r²SCAN": {"mean_conductivity_at_300_K_W_per_m_K": {"pure": 128, "1e17 per cm³": 128, "1e18 per cm³": 127, "1e19 per cm³": 121, "1e20 per cm³": 85.6, "1e21 per cm³": 35.7}, "defects_per_cm3_that_lower_it_by": {"a tenth": 1.9e+19, "half": 2.4e+20}, "with_1e20_defects_per_cm3": {"fall_at_300_K_percent": 33, "added_thermal_resistivity_at_300_K_m_K_per_kW": 3.9, "conductivity_at_300_K_with_part_of_the_scattering_W_per_m_K": {"the change of mass alone": 118, "the change of the bonds alone": 87.8}, "other_conductivities_W_per_m_K": {"at 200 K": {"pure": 194, "with_defects": 122}, "at 400 K": {"pure": 95.0, "with_defects": 67.5}, "at 600 K": {"pure": 61.1, "with_defects": 47.4}, "with boundaries that limit free paths to 20 nm, at 300 K": {"pure": 10.5, "with_defects": 9.22}, "with boundaries that limit free paths to 100 nm, at 300 K": {"pure": 29.5, "with_defects": 22.6}, "with boundaries that limit free paths to 1000 nm, at 300 K": {"pure": 73.1, "with_defects": 48.6}}, "below_which_half_of_the_heat_is_carried_by_relaxation_times_at_300_K": {"frequency_THz": {"pure": 2.1}, "free_path_nm": {"pure": 780}}, "mean_scattering_rates_of_phonons_at_300_K_per_ns": {"0.5 THz": {"by_the_defects": 0.011, "by_their_mass_alone": 0.00052, "by_their_bonds_alone": 0.011, "in_the_pure_crystal": 0.74}, "1 THz": {"by_the_defects": 0.18, "by_their_mass_alone": 0.0087, "by_their_bonds_alone": 0.17, "in_the_pure_crystal": 1.9}, "1.5 THz": {"by_the_defects": 0.9, "by_their_mass_alone": 0.049, "by_their_bonds_alone": 0.84, "in_the_pure_crystal": 2.6}, "2 THz": {"by_the_defects": 3.1, "by_their_mass_alone": 0.2, "by_their_bonds_alone": 2.8, "in_the_pure_crystal": 4.0}, "3 THz": {"by_the_defects": 19, "by_their_mass_alone": 2.6, "by_their_bonds_alone": 17, "in_the_pure_crystal": 22}, "4 THz": {"by_the_defects": 26, "by_their_mass_alone": 6.7, "by_their_bonds_alone": 30, "in_the_pure_crystal": 33}}}, "lowest_resonance": "none up to 4.8 THz, below which over 90% of the pure crystal's heat is carried", "the_guest's_neighbours": [{"to": "4 Si", "distance_Å": 2.25, "stretching_constant_eV_per_Å2": 8.6}], "Ge's_neighbours_in_the_pure_crystal": [{"to": "4 Si", "distance_Å": 2.4, "stretching_constant_eV_per_Å2": 7.3}], "principal_stiffnesses_against_moving_that_atom_alone_eV_per_Å2": {"Fe": [15.6, 15.6, 15.6], "Ge in the pure crystal": [12.7, 12.7, 12.7]}}, "HSE06": {"mean_conductivity_at_300_K_W_per_m_K": {"pure": 133, "1e17 per cm³": 133, "1e18 per cm³": 132, "1e19 per cm³": 125, "1e20 per cm³": 85.8, "1e21 per cm³": 35.5}, "defects_per_cm3_that_lower_it_by": {"a tenth": 1.7e+19, "half": 2.1e+20}, "with_1e20_defects_per_cm3": {"fall_at_300_K_percent": 36, "added_thermal_resistivity_at_300_K_m_K_per_kW": 4.2, "conductivity_at_300_K_with_part_of_the_scattering_W_per_m_K": {"the change of mass alone": 123, "the change of the bonds alone": 86.0}, "other_conductivities_W_per_m_K": {"at 200 K": {"pure": 203, "with_defects": 122}, "at 400 K": {"pure": 99.5, "with_defects": 67.9}, "at 600 K": {"pure": 64.4, "with_defects": 48.3}, "with boundaries that limit free paths to 20 nm, at 300 K": {"pure": 10.7, "with_defects": 9.37}, "with boundaries that limit free paths to 100 nm, at 300 K": {"pure": 30.5, "with_defects": 22.8}, "with boundaries that limit free paths to 1000 nm, at 300 K": {"pure": 75.5, "with_defects": 48.2}}, "below_which_half_of_the_heat_is_carried_by_relaxation_times_at_300_K": {"frequency_THz": {"pure": 2.2}, "free_path_nm": {"pure": 810}}, "mean_scattering_rates_of_phonons_at_300_K_per_ns": {"0.5 THz": {"by_the_defects": 0.012, "by_their_mass_alone": 0.0005, "by_their_bonds_alone": 0.011, "in_the_pure_crystal": 0.68}, "1 THz": {"by_the_defects": 0.19, "by_their_mass_alone": 0.0085, "by_their_bonds_alone": 0.18, "in_the_pure_crystal": 1.9}, "1.5 THz": {"by_the_defects": 0.98, "by_their_mass_alone": 0.048, "by_their_bonds_alone": 0.93, "in_the_pure_crystal": 2.6}, "2 THz": {"by_the_defects": 3.5, "by_their_mass_alone": 0.19, "by_their_bonds_alone": 3.3, "in_the_pure_crystal": 3.8}, "3 THz": {"by_the_defects": 22, "by_their_mass_alone": 2.6, "by_their_bonds_alone": 26, "in_the_pure_crystal": 22}, "4 THz": {"by_the_defects": 25, "by_their_mass_alone": 6.7, "by_their_bonds_alone": 31, "in_the_pure_crystal": 30}}}, "lowest_resonance": "none up to 4.9 THz, below which over 90% of the pure crystal's heat is carried", "the_guest's_neighbours": [{"to": "4 Si", "distance_Å": 2.27, "stretching_constant_eV_per_Å2": 8.1}], "Ge's_neighbours_in_the_pure_crystal": [{"to": "4 Si", "distance_Å": 2.4, "stretching_constant_eV_per_Å2": 7.7}], "principal_stiffnesses_against_moving_that_atom_alone_eV_per_Å2": {"Fe": [14.9, 14.9, 14.9], "Ge in the pure crystal": [13.1, 13.1, 13.1]}}, "PBEsol": {"mean_conductivity_at_300_K_W_per_m_K": {"pure": 107, "1e17 per cm³": 107, "1e18 per cm³": 107, "1e19 per cm³": 100, "1e20 per cm³": 68.6, "1e21 per cm³": 29.4}, "defects_per_cm3_that_lower_it_by": {"a tenth": 1.6e+19, "half": 2.1e+20}, "with_1e20_defects_per_cm3": {"fall_at_300_K_percent": 36, "added_thermal_resistivity_at_300_K_m_K_per_kW": 5.3, "conductivity_at_300_K_with_part_of_the_scattering_W_per_m_K": {"the change of mass alone": 100, "the change of the bonds alone": 69.9}, "other_conductivities_W_per_m_K": {"at 200 K": {"pure": 168, "with_defects": 98.9}, "at 400 K": {"pure": 77.5, "with_defects": 53.3}, "at 600 K": {"pure": 48.1, "with_defects": 36.8}, "with boundaries that limit free paths to 20 nm, at 300 K": {"pure": 9.7, "with_defects": 8.13}, "with boundaries that limit free paths to 100 nm, at 300 K": {"pure": 26.1, "with_defects": 18.5}, "with boundaries that limit free paths to 1000 nm, at 300 K": {"pure": 61.0, "with_defects": 37.8}}, "below_which_half_of_the_heat_is_carried_by_relaxation_times_at_300_K": {"frequency_THz": {"pure": 1.9}, "free_path_nm": {"pure": 840}}, "mean_scattering_rates_of_phonons_at_300_K_per_ns": {"0.5 THz": {"by_the_defects": 0.022, "by_their_mass_alone": 0.00064, "by_their_bonds_alone": 0.021, "in_the_pure_crystal": 0.9}, "1 THz": {"by_the_defects": 0.34, "by_their_mass_alone": 0.011, "by_their_bonds_alone": 0.33, "in_the_pure_crystal": 2.1}, "1.5 THz": {"by_the_defects": 1.8, "by_their_mass_alone": 0.066, "by_their_bonds_alone": 1.7, "in_the_pure_crystal": 2.7}, "2 THz": {"by_the_defects": 7.2, "by_their_mass_alone": 0.33, "by_their_bonds_alone": 6.7, "in_the_pure_crystal": 7.5}, "3 THz": {"by_the_defects": 40, "by_their_mass_alone": 5.0, "by_their_bonds_alone": 44, "in_the_pure_crystal": 34}, "4 THz": {"by_the_defects": 45, "by_their_mass_alone": 7.7, "by_their_bonds_alone": 47, "in_the_pure_crystal": 35}}}, "lowest_resonance": "none up to 4.4 THz, below which over 90% of the pure crystal's heat is carried", "the_guest's_neighbours": [{"to": "4 Si", "distance_Å": 2.23, "stretching_constant_eV_per_Å2": 8.7}], "Ge's_neighbours_in_the_pure_crystal": [{"to": "4 Si", "distance_Å": 2.41, "stretching_constant_eV_per_Å2": 7.2}], "principal_stiffnesses_against_moving_that_atom_alone_eV_per_Å2": {"Fe": [15.7, 15.7, 15.7], "Ge in the pure crystal": [12.0, 12.0, 12.0]}}}, "agreement": "At 300 K, 1e20 of these defects per cm³ lower the mean conductivity by 33% in r²SCAN, 36% in HSE06 and 36% in PBEsol. So the methods roughly agree on the added resistivity, whose largest value is 1.36 times the smallest. Beside that of the Ge that it replaces, the guest's mean stiffness is 22% higher in r²SCAN, 13% higher in HSE06 and 32% higher in PBEsol. In every method the change of the bonds alone scatters more than that of mass. None of them has a resonance in the range that was searched.", "structure": {"host": {"cell_in_Å": {"r²SCAN": {"a": 5.553}, "HSE06": {"a": 5.546}, "PBEsol": {"a": 5.56}}, "sites_in_r²SCAN": [["Ge", "4a", 0.0, 0.0, 0.0], ["Si", "4c", 0.25, 0.25, 0.25]], "starting_structure": "a calculated one from the Materials Project"}, "the_guest's_place_in_r²SCAN_as_fractions_of_the_cell": [0.0, 0.0, 0.0], "nearby_atoms_in_r²SCAN_in_Å_from_the_guest_with_x_along_a_and_y_in_the_plane_of_a_and_b": [["Fe", 0.0, 0.0, 0.0], ["Si", 1.3, 1.3, 1.3], ["Si", -1.3, -1.3, 1.3], ["Si", -1.3, 1.3, -1.3], ["Si", 1.3, -1.3, -1.3], ["Ge", 2.75, 2.75, 0.0], ["Ge", -2.75, -2.75, 0.0], ["Ge", -2.75, 0.0, -2.75], ["Ge", 0.0, 2.75, -2.75], ["Ge", 2.75, 0.0, 2.75], ["Ge", 0.0, -2.75, 2.75], ["Ge", 2.75, -2.75, 0.0], ["Ge", 0.0, -2.75, -2.75], ["Ge", 2.75, 0.0, -2.75], ["Ge", -2.75, 2.75, 0.0], ["Ge", -2.75, 0.0, 2.75], ["Ge", 0.0, 2.75, 2.75]]}, "notes": {"on all the methods": ["These values are for this defect alone, spread at random, with no clusters or precipitates. The higher concentrations may be far more than the crystal can dissolve.", "Spin–orbit coupling is left out.", "In r²SCAN, the added resistivity at 1e20 per cm³ changes by 0.9% without the finest mesh of wavevectors, by relaxation times, and by 14% if the second neighbours' own force constants come from the strain alone.", "In the small supercell, one k-point leaves a force of up to 0.15 eV/Å in r²SCAN on the structure that was relaxed with several. So the defect feels its periodic images strongly there, and the other methods' differences from r²SCAN are less sure.", "The real material's atoms are disordered, which scatters phonons strongly. This ordered model conducts much better, so a defect lowers its conductivity by a larger share.", "The pure crystal's own force constants and scattering rates were calculated once beforehand, in 105 core-hours, which the runs below leave out."], "on r²SCAN": ["Left free, it lost some of the symmetry of r²SCAN's structure in the small supercell, but gained only 4 meV by that. The single k-point lacks that symmetry too and is the likely cause, so it was relaxed again with the symmetry held, and that is the structure used."], "on HSE06": ["Left free, it lost some of the symmetry of r²SCAN's structure in the small supercell, but gained only 2 meV by that. The single k-point lacks that symmetry too and is the likely cause, so it was relaxed again with the symmetry held, and that is the structure used."], "on PBEsol": ["Left free, it lost some of the symmetry of r²SCAN's structure in the small supercell, but gained under 1 meV by that. The single k-point lacks that symmetry too and is the likely cause, so it was relaxed again with the symmetry held, and that is the structure used."]}, "run_times": ["r²SCAN relaxation in VASP, 3 runs (64 to 216 atoms): 273 to 977 s each on 32 vCPUs (AMD EPYC, Intel Xeon).", "r²SCAN relaxation in VASP (64 atoms): 93 s on 16 vCPUs (Intel Xeon).", "r²SCAN force constants in VASP (64 atoms): 563 s on 16 vCPUs (Intel Xeon).", "the change in the force constants, and the supercell's stability, 4 runs: 1 to 2 s each on 4 vCPUs (AMD EPYC, Intel Xeon).", "r²SCAN force constants in VASP, 2 runs (216 atoms): 1,551 to 1,676 s each on 32 vCPUs (AMD EPYC).", "the change in the force constants, matched between the supercells, 3 runs: 1 s each on 4 vCPUs (Intel Xeon).", "the T-matrix, and the Boltzmann equation in phono3py, 3 runs: 282 to 470 s each on 16 vCPUs (Intel Xeon).", "the scattering's phase shifts, for any resonances, 3 runs: 73 to 109 s each on 16 vCPUs (AMD EPYC, Intel Xeon).", "HSE06 relaxation in VASP, 2 runs (64 atoms): 1,165 to 1,407 s each on 16 vCPUs (Intel Xeon).", "HSE06 force constants in VASP (64 atoms): 4,402 s on 16 vCPUs (AMD EPYC).", "PBEsol relaxation in VASP, 2 runs (64 atoms): 69 to 93 s each on 16 vCPUs (AMD EPYC, Intel Xeon).", "PBEsol force constants in VASP (64 atoms): 228 s on 16 vCPUs (AMD EPYC)."]}